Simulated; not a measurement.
{"formula": "Pr3OsO7", "space_group": "Cmcm", "property": "Mössbauer parameters", "of": {"nucleus": "189Os"}, "method": {"name": "r²SCAN", "program": "our DFT code", "known_error": "These runs use our DFT code's usual PAW data, as the ground state did."}, "notes": ["The parameters are for atoms at rest. Velocities are for the γ ray of 36.2 keV. The coupling is eQVzz, for the ground level's tabulated quadrupole moment Q of +860 mb (Stone, IAEA, INDC(NDS)-0833, 2021).", "The hyperfine field rests on the calculated magnetic order, leaves out its orbital and dipolar parts, which can be as large, and isn't given as a value. It has hardly been tested at this nucleus, and may be several times off.", "The isomer shift is against a source of ¹⁸⁹Ir, from the density at the nucleus by a straight line that is fitted to the measured shifts of 5 sites. So few sites, none of them in an alloy, make the known error itself unsure, and three of them are complex ions, which we calculated in salts of our own choice. We haven't compared this nucleus's calculated couplings with measured ones. Any hyperfine field from the 4f moments of Pr is left out.", "Spin–orbit coupling is left out, which can move the gradients at and beside Os. In our tests it moved some heavy elements' by next to nothing, and Bi's in Bi₂Se₃ by over half.", "The gradients are those of the magnetic state, whose order, uneven filling of the orbitals or slight distortion can give a site a gradient or an asymmetry that the structure's symmetry forbids.", "The gradient at Os depends on how its open d shell is filled, which spin–orbit coupling, left out here, can change. In our tests on four salts of Fe with nearly degenerate d orbitals, the splittings were mostly 1.6 to 3 times too large.", "The remaining notes are on the crystal's structure and ground state.", "Pr is calculated as trivalent, with its 4f electrons held in the core, so their moment and levels are left out. Its PAW file is pslibrary's, regenerated with an added f projector that was set by agreement with VASP.", "Pr's filled 4f level can really lie above the anions' bands, and narrow the gap greatly.", "With spin–orbit coupling a gap in r²SCAN is usually too narrow, so it needn't be nearer the real one than the gap without.", "The ground state's values with spin–orbit coupling are our DFT code's without it, plus the changes that VASP finds in r²SCAN, since our DFT code can't add it with our PAW files that hold 4f electrons in the core.", "The magnetic orders were compared without spin–orbit coupling, which is strong on Os, and can change which is lowest.", "r²SCAN can choose the wrong magnetic order, or give one to a crystal that really has none."], "caution": "The crystal's structure or ground state is in some doubt; see the notes after the results.", "values": {"sites": {"Os": {"isomer_shift_mm_per_s": 0.01, "quadrupole_coupling_mm_per_s": 13.21, "Vzz_1e21_V_per_m2": 18.5, "asymmetry": 0.23, "Vzz_axis": "towards a neighbouring O", "contact_hyperfine_field_T": null}}}, "structure": {"cell": {"a": 11.078, "b": 7.501, "c": 7.592}, "sites": [["Pr", "4a", 0, 0, 0], ["Pr", "8g", 0.2229, 0.3078, 0.25], ["Os", "4b", 0, 0.5, 0], ["O", "4c", 0, 0.4271, 0.25], ["O", "8g", 0.1313, 0.0282, 0.25], ["O", "16h", 0.124, 0.3157, 0.5381]], "relaxed_in": "r²SCAN", "starting_structure": "a calculated one from the Materials Project"}, "ground_state": {"method": "r²SCAN", "program": "our DFT code", "energy_above_hull_meV_per_atom": 0, "magnetic_order_without_4f_moments": "antiferromagnetic"}, "notes_on_the_results": {"notes": ["At Os the calculation gives a contact hyperfine field of size 105.0 T.", "By Löwdin's projections in our DFT code, Os's d orbitals hold 5.71 electrons, and dxy + dx²−y² − (dxz + dyz)/2 − dz² is +0.05, with z along the axis of Vzz. These counts move charge from anions to cations, so they compare only between sites with like neighbours, and to about 0.03 electron. A positive imbalance makes Vzz more positive, but uneven p orbitals, which aren't counted, often outweigh it.", "The remaining notes are on the crystal's structure and ground state.", "The ground state's band edges weren't searched for again with spin–orbit coupling, so its gap with that may be too wide.", "Without a U, the gap in r²SCAN of a compound with moments on an open d shell can be several times too narrow."]}, "run_times": {"this_property": ["Our DFT code, r²SCAN single point with electric field gradients (44 atoms, 75 k-points, spin-polarised): 73 s on 16 vCPUs (Intel Xeon).", "Our DFT code, r²SCAN single point (44 atoms, 75 k-points, spin-polarised): 2.2 min on 16 vCPUs (Intel Xeon).", "Together these used 55 vCPU-minutes."]}}